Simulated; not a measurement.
{"formula": "Li2PrNpO2Se2", "space_group": "P4mm", "property": "band gap", "method": {"name": "HSE06, without phonons or spin–orbit coupling", "program": "our DFT code", "known_error": "We have no test on such magnets, and in our tests on four magnetic dioxides of actinides HSE06 missed the measured gap by 0.3 eV on average."}, "notes": ["Whether the gap is direct is judged in the zone of the magnetic cell, which is twice as large as the crystal's primitive cell and folds its bands.", "Real 4f levels can lie within the gap, and absorb light below it.", "HSE06 with spin–orbit coupling isn't set up here for magnets.", "Spin–orbit coupling, which is left out, splits a partly filled f shell, and may change this gap markedly.", "The remaining notes are on the crystal's structure and ground state.", "Pr is calculated as trivalent, with its 4f electrons held in the core, so their moment and levels are left out. Its PAW file is pslibrary's, regenerated with an added f projector that was set by agreement with VASP.", "Pr's filled 4f level can really lie above the anions' bands, and narrow the gap greatly. Pr₂O₃'s measured optical gap is 3.9 eV (quoted by Boust et al., arXiv:2110.00400), while in our test HSE06 gave 5.3 with Pr's 4f shell frozen.", "A partly filled 5f shell has several states in r²SCAN, and a calculation can end in one that is up to 0.1 eV per atom above the lowest, with another gap and another ranking of the magnetic orders.", "The ground state's moments on neptunium are the spins alone, without the orbital moments that spin–orbit coupling brings. The real moments on neptunium, and their order, may be quite different, or they may vanish.", "r²SCAN puts the filled 5f levels of neptunium too high and the empty ones too low, so the real gap may be much wider than r²SCAN's.", "r²SCAN can choose the wrong magnetic order, or give one to a crystal that really has none."], "caution": "Some of these results are doubtful; see the notes after them.", "structure": {"cell": {"a": 4.027, "c": 9.033}, "sites": [["Li", "2c", 0.5, 0, 0], ["Pr", "1a", 0, 0, 0.3689], ["Np", "1b", 0.5, 0.5, 0.6383], ["O", "2c", 0.5, 0, 0.5071], ["Se", "1a", 0, 0, 0.8317], ["Se", "1b", 0.5, 0.5, 0.1773]], "relaxed_in": "r²SCAN", "starting_structure": "a calculated one from the Open Quantum Materials Database"}, "values": {"band_gap_eV": 2.13, "gap_type": "indirect", "least_direct_gap_eV": 2.23, "band_gap_with_spin_orbit_eV": null}, "ground_state": {"method": "r²SCAN", "program": "our DFT code", "energy_above_hull_meV_per_atom": 18, "band_gap_eV": 1.14, "magnetic_order_without_4f_moments": "antiferromagnetic"}, "notes_on_the_results": {"notes": ["HSE06's state is the lower of two that were found with the d or f orbitals filled differently, by 4 meV per atom."]}, "run_times": {"this_property": ["Our DFT code, HSE06 single point with band energies, 2 runs (16 atoms, 32 k-points, bands at 2 k-points, spin-polarised): 5.0 to 11 min each on 16 vCPUs (Intel Xeon).", "Our DFT code, PBEsol+U single point, 2 runs (16 atoms, 8 k-points, spin-polarised): 19 to 21 s each on 4 vCPUs (Intel Xeon).", "Our DFT code, PBEsol+U search for the lowest filling of the orbitals (16 atoms, 8 k-points, spin-polarised, light settings): 2.1 min on 4 vCPUs (Intel Xeon).", "Together these used 4.5 vCPU-hours."]}}